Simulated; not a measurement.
{"formula": "Sr3PtAg", "space_group": "Cmmm", "property": "optical response and colour of a metal", "method": {"name": "r²SCAN", "program": "dft", "known_error": "In our tests on 21 metals, its reflectance near 633 nm missed the measured one by 4 percentage points in the median, but by 19 to 28 in copper, TiN and AuAl₂, and in an earlier test by 38 in VN."}, "notes": ["The spectrum is that of independent particles, without local fields or spin–orbit coupling. The free electrons' damping isn't calculated, but taken as 0.1 eV. The transitions between bands are smeared by 0.1 eV, and their lifetimes, which would smooth peaks and dips, are left out.", "A reflectance is a flat surface's at normal incidence, and the colour is that of its mirror reflection in daylight. They and ε are means over polarisations. The film is free-standing and has that mean ε, and the sunlight is AM1.5G. The sphere is far smaller than the wavelength, and a value for a range is a mean over photon energy.", "r²SCAN puts the filled d bands of Ag too high, so any transitions from them begin too low, in a true metal by some tenths of an eV.", "The lowest plasmon is taken as the first energy at which ε₁ rises through zero with an ε₂ under 2, or under 5 if that zero is sharp. The strongest peak of energy loss can lie far higher."], "values": {"unscreened_plasma_energy_of_free_electrons_eV": 1.92, "least_unscreened_plasma_energy_over_polarisations_eV": 1.68, "polarisation_of_plasmon_and_onset": "along c", "lowest_plasmon_eV": 5.98, "interband_onset_eV": null, "reflectance_percent": {"450 nm": 36, "550 nm": 53, "633 nm": 58, "650 nm": 58}, "permittivity_at_633_nm": {"ε1": -5.9, "ε2": 9.5}, "interband_ε2": {"0.5 eV": 51, "0.75 eV": 43, "1 eV": 29, "1.25 eV": 22, "1.5 eV": 16, "2 eV": 8.9, "3 eV": 4.9, "5 eV": 3.9}, "plasmonic_quality_−ε1/ε2_at_633_nm": 0.62, "colour_CIELAB": {"L*": 77, "a*": 1, "b*": 17, "C*": 17}, "sunlight_absorbed_by_an_opaque_piece_percent": 45, "daylight_through_a_10_nm_film_percent": 51, "width_of_hyperbolic_range_eV": 0.0, "absorption_of_a_small_sphere_in_water_um2_per_um3": {"400 to 700 nm": 39, "700 to 1350 nm": 8.0}, "mean_interband_ε2_from_800_to_2500_nm": 30}, "structure": {"cell": {"a": 10.762, "b": 15.184, "c": 4.353}, "sites": [["Sr", "4i", 0, 0.3386, 0], ["Sr", "8q", 0.1859, 0.1257, 0.5], ["Pt", "4e", 0.25, 0.25, 0], ["Ag", "2a", 0, 0, 0], ["Ag", "2c", 0.5, 0, 0.5]], "relaxed_in": "r²SCAN", "starting_structure": "a calculated one from the Alexandria database"}, "ground_state": {"method": "r²SCAN", "program": "dft", "energy_above_hull_meV_per_atom": 96, "magnetic_order": "none"}, "notes_on_the_results": {"notes": ["The free electrons' plasma energy is 1.92 eV (1.9 along a, 1.7 along b and 2.1 along c). The plasmon is given for light polarised along c, where the crystal conducts best. That polarisation's ε₁ first rises through zero at 0.21 eV, but with an ε₂ of 123 that is too damped to count as a plasmon. The lowest zero that is sharp, or has little loss, is the plasmon at 5.98 eV. By axis, the lowest plasmons are: 6.55 eV (a zero at 0.20 eV is too damped) along a, 6.72 eV (a zero at 0.19 eV is too damped) along b and 5.98 eV (a zero at 0.21 eV is too damped) along c.", "For light polarised along c, the ε₂ of the transitions between bands is already over 1 at 0.3 eV, the lowest energy that is looked at, so no onset is given. A clear window, in which it stays under 1 just above the plasmon, is looked for only where the plasmon lies under 5 eV.", "At 633 nm, depending on the polarisation, it reflects 57% along a, 61% along b and 56% along c, a contrast of 5 points.", "The absorption of a small sphere of it in water has no strong, clear peak between 0.5 and 5 eV, but rises to 91 μm² per μm³ by 5 eV. The sphere's plasmon needs ε₁ near −3.5 and a small ε₂.", "From 3.55 eV to 4.85 eV, ε₁ is negative for one polarisation and positive for another, and that is the widest of several such stretches. But to count as hyperbolic it has to be larger in size than ε₂ in both, and no such range is 0.05 eV wide. Within that stretch it comes nearest at 4.56 eV, where ε is −0.62 + 3.3i along a, 1.6 + 4.5i along b and −0.02 + 3.7i along c."]}, "run_times": {"this_property": ["r²SCAN single point with independent-particle optics (10 atoms, 168 k-points, 84-point k-mesh for the optics, 202 bands, k·p interpolation between the k-points): 5.2 min on 4 vCPUs (Intel Xeon)."]}}